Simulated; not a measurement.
{"formula": "CuInS2", "space_group": "I-42d", "property": "relaxed structure and ground state", "method": {"name": "PBE", "program": "VASP 6.6.1", "in_general": "The crystal is relaxed with density functional theory in VASP, a plane-wave PAW code, using PBE, a GGA functional, with spin. DFT starts from a learned potential's guess (PET-MAD or PET-OMat) where that lies near the starting structure, and from the starting structure too where the guess goes far. A few collinear magnetic orders are tried wherever a moment survives, and the relaxation keeps the starting symmetry unless such an order lowers it. All this is at 0 K, for perfectly ordered crystals, without zero-point energy, spin–orbit coupling, a Hubbard U or long-range dispersion forces. VASP gives the energies, forces and stresses, and our own optimiser moves the atoms and the cell, with the stress corrected for the finite cutoff."}, "structure": {"cell": {"a": 5.579, "c": 11.238}, "sites": [["Cu", "4a", 0, 0, 0], ["In", "4b", 0, 0, 0.5], ["S", "8d", 0.2204, 0.25, 0.125]], "relaxed_in": "PBE", "starting_structure": "a measured one from the Crystallography Open Database", "before_relaxation": {"space_group": "I-42d", "cell": {"a": 5.523, "c": 11.12}, "sites": [["Cu", "4a", 0, 0, 0], ["In", "4b", 0, 0, 0.5], ["S", "8d", 0.214, 0.25, 0.125]]}}, "values": {"volume_Å3_per_atom": 21.86, "density_g_per_cm3": 4.6, "formation_energy_eV_per_atom": -0.491, "band_gap_eV": 0.0, "magnetic_order": "none"}, "measured": ["Measured at an unlisted temperature: a = 5.523 Å and c = 11.120 Å (Brandt et al., Solid State Communications, 1973; COD 9009929). The relaxed volume is 3.1% larger. In the measured cell, the relaxed fractional coordinates put every atom within 0.04 Å of its measured place."], "notes_on_the_results": {"notes": ["Relaxed CuInS₂: space group I-42d, 8 atoms in the primitive cell, 21.86 Å³ per atom, 4.60 g/cm³", "Neighbours: Cu has 4 S at 2.33 Å [CuS₄ tetrahedron]. In has 4 S at 2.52 Å [InS₄ tetrahedron]. S has 2 Cu at 2.33 Å and 2 In at 2.52 Å. The shortest Cu–In distance is 3.94 Å, Cu–Cu 3.96 Å and In–In 3.96 Å.", "Formation energy: −0.491 eV per atom, from fcc Cu (space group Fm-3m), tetragonal In (space group I4/mmm) and orthorhombic S₈ (space group Fddd).", "Magnetism: no moments. No lower state came from starting with parallel spins.", "Band gap (PBE): none, or under 0.05 eV, as the valence and conduction bands touch or nearly do. They are at most 0.01 eV apart, and the search goes no further. The density of states at the Fermi level, averaged over about 0.1 eV, is under 0.02 per eV per atom."]}, "run_times": {"this_calculation": ["VASP, PBE single point, 4 runs (8 atoms): from 22 s (147 k-points, light settings) to 55 s (147 k-points, spin-polarised, light settings) on 16 vCPUs (AMD EPYC), summing to 2.5 min.", "The learned potential PET-OMat, finite-difference Hessian to precondition DFT's relaxation (8 atoms): 11 s on 4 vCPUs (AMD EPYC).", "VASP, PBE relaxation (8 atoms, 147 k-points, 3 steps): 79 s on 16 vCPUs (Intel Xeon).", "VASP, PBE single point with band energies (8 atoms, 245 k-points, bands at 295 k-points): 3.4 min on 16 vCPUs (AMD EPYC).", "Together these used 1.9 vCPU-hours."]}}